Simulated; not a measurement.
{"formula": "TiO2", "space_group": "C2/m", "property": "electric field gradients and quadrupole couplings", "method": {"name": "r²SCAN", "program": "dft", "known_error": "In our tests on 74 crystals, 83 quadrupole couplings of various elements lay typically 10% from the measured ones, and within 25% four times in five, though small ones can be far off."}, "notes": ["The gradients are for atoms at rest. Vzz is the tensor's principal value of largest size. A coupling is the size of eQVzz/h, for the isotope's tabulated quadrupole moment Q (Stone, IAEA, INDC(NDS)-0833, 2021). A site's number counts its element's sites in the structure's order.", "The remaining notes are on the crystal's structure and ground state.", "In a wide-gap oxide of Ti, V, Nb, Ta, Mo or W, the gap in r²SCAN is typically 0 to 15% below the measured edge of absorption, by our tests."], "caution": "Some of these results are doubtful; see the notes after them.", "structure": {"cell": {"a": 12.188, "b": 3.733, "c": 6.561, "beta": 107.01}, "sites": [["Ti", "4i", 0.1006, 0, 0.2096], ["Ti", "4i", 0.1945, 0, 0.7827], ["O", "4i", 0.0583, 0, 0.8705], ["O", "4i", 0.133, 0, 0.5037], ["O", "4i", 0.264, 0, 0.153], ["O", "4i", 0.3615, 0, 0.7942]], "relaxed_in": "r²SCAN", "starting_structure": "a calculated one from the Materials Project"}, "values": {"sites": {"Ti1": {"Vzz_1e21_V_per_m2": -1.9, "asymmetry": 0.72, "Vzz_axis": "along b", "isotope": "49Ti", "quadrupole_coupling_size_MHz": 11.3, "highest_NQR_line_MHz": 2.3}, "Ti2": {"Vzz_1e21_V_per_m2": 0.73, "asymmetry": 0.98, "isotope": "49Ti", "quadrupole_coupling_size_MHz": 4.37, "highest_NQR_line_MHz": 0.841}, "O1": {"Vzz_1e21_V_per_m2": 1.66, "asymmetry": 0.02, "isotope": "17O", "quadrupole_coupling_size_MHz": 1.03, "highest_NQR_line_MHz": 0.308}, "O2": {"Vzz_1e21_V_per_m2": 1.14, "asymmetry": 0.79, "isotope": "17O", "quadrupole_coupling_size_MHz": 0.704, "highest_NQR_line_MHz": 0.193}, "O3": {"Vzz_1e21_V_per_m2": 1.8, "asymmetry": 0.94, "isotope": "17O", "quadrupole_coupling_size_MHz": 1.11, "highest_NQR_line_MHz": 0.297}, "O4": {"Vzz_1e21_V_per_m2": 2.75, "asymmetry": 0.97, "isotope": "17O", "quadrupole_coupling_size_MHz": 1.7, "highest_NQR_line_MHz": 0.453}}}, "ground_state": {"method": "r²SCAN", "program": "dft", "energy_above_hull_meV_per_atom": 0, "magnetic_order": "none"}, "notes_on_the_results": {"notes": ["Where the asymmetry is near 1, Vzz's sign and axis say little."]}, "run_times": {"this_property": ["r²SCAN single point with electric field gradients (12 atoms, 288 k-points): 8 s on 4 vCPUs (AMD EPYC)."]}}